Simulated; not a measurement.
{"formula": "Y5PdCu4", "space_group": "P4/mmm", "property": "relaxed structure and formation energy", "method": {"name": "r²SCAN", "program": "dft", "known_error": "On alloys and other crystals with few anions or none in our tests, it missed measured formation enthalpies by 0.05 eV per atom and volumes by 1.5% on average. Its competing phases and elements may have used any of our builds. Put on one zero, their energies agreed within 0.13 meV per atom in nine of ten, but about one magnetic run in fifty ended in another state."}, "notes": ["A learned potential took the relaxation's first steps, and DFT finished it. No distortion of lower symmetry was looked for, except any that an order of spins or orbitals brings, so the crystal may be unstable against one.", "The hull is built from a list of measured and predicted phases of these elements, in the same method. Most of those were relaxed by a learned potential and then loosely by DFT, which in a few left the potential's cell as it was.", "In our tests the cohesive energies of 22 transition metals missed by 0.4 eV per atom on average, and a compound carries its elements' errors in proportion.", "The states at the Fermi level are averaged over about 0.1 eV.", "A label such as Y1 counts that element's sites, in the structure's order.", "The formation energy is relative to hcp Y (ferromagnetic in r²SCAN, unlike the real metal; the moments lower that metal by about 40 meV per Y atom), fcc Pd (ferromagnetic in r²SCAN, unlike the real metal; the moments lower that metal by about 10 meV per Pd atom) and fcc Cu.", "Our list of phases has no other structure of this formula, so none was compared."], "values": {"formation_energy_eV_per_atom": -0.352, "energy_above_hull_meV_per_atom": 30, "cohesive_energy_eV_per_atom": 4.38, "band_gap_eV": 0.0, "states_at_fermi_level_per_eV_per_atom": 0.61, "unenhanced_sommerfeld_coefficient_mJ_per_K2_per_mol_of_atoms": 1.43, "density_g_per_cm3": 6.39, "volume_Å3_per_atom": 20.91, "magnetic_order": "none", "dimensions_of_bonding": 3, "is_polar": false, "nearest_neighbours_Å": {"Y–Cu": 3.0, "Y–Pd": 3.02}, "neighbours": {"Y1": "8 Cu at 3.00 Å and 6 Y (2 at 3.46 and 4 at 3.47 Å)", "Y2": "8 Cu (4 at 3.00 and 4 at 3.01 Å) and 6 Y (2 at 3.46 and 4 at 3.47 Å)", "Y3": "4 Cu at 3.00 Å, 4 Pd at 3.02 Å and 6 Y (1 at 3.46, 4 at 3.47 and 1 at 3.51 Å)", "Pd": "8 Y at 3.02 Å, 4 Pd at 3.47 Å and 2 Cu at 3.48 Å", "Cu1": "8 Y (4 at 3.00 and 4 at 3.01 Å) and 6 Cu (1 at 3.44 and 5 at 3.47 Å)", "Cu2": "8 Y at 3.00 Å, 5 Cu at 3.47 Å and 1 Pd at 3.48 Å"}, "lowest_mixture_of_other_formulas": [{"formula": "YCu", "space_group": "Pnma", "share_of_atoms": 0.6, "formation_energy_eV_per_atom": -0.242, "structure_is_from": "the Materials Project"}, {"formula": "Y2PdCu", "space_group": "P2_1/m", "share_of_atoms": 0.4, "formation_energy_eV_per_atom": -0.591, "structure_is_from": "OQMD"}], "energy_above_that_mixture_meV_per_atom": 30}, "structure": {"cell": {"a": 3.472, "c": 17.353}, "sites": [["Y", "1a", 0, 0, 0], ["Y", "2g", 0, 0, 0.1996], ["Y", "2g", 0, 0, 0.3988], ["Pd", "1d", 0.5, 0.5, 0.5], ["Cu", "2h", 0.5, 0.5, 0.0993], ["Cu", "2h", 0.5, 0.5, 0.2992]], "relaxed_in": "r²SCAN", "before_relaxation": {"source": "a calculated one from the Alexandria database", "space_group": "P4/mmm", "cell": {"a": 3.476, "c": 17.654}, "sites": [["Y", "1a", 0, 0, 0], ["Y", "2g", 0, 0, 0.1995], ["Y", "2g", 0, 0, 0.399], ["Pd", "1d", 0.5, 0.5, 0.5], ["Cu", "2h", 0.5, 0.5, 0.0993], ["Cu", "2h", 0.5, 0.5, 0.2984]]}}, "notes_on_the_results": {"notes": ["The relaxed crystal is itself among the listed phases, one from Alexandria.", "No lower state came from starting with parallel or opposed spins."]}, "run_times": {"relaxation_and_ground_state": ["The learned potential PET-MAD, first guess at the structure, which DFT may not use (10 atoms): 15 s on 4 vCPUs (AMD EPYC).", "r²SCAN single point, 12 runs: from 9 s (10 atoms, 162 k-points, light settings) to 40 s (20 atoms, 72 k-points, spin-polarised, light settings) on 4 vCPUs (AMD EPYC), summing to 3.8 min.", "r²SCAN single point (20 atoms, 81 k-points, spin-polarised, light settings): 13 s on 16 vCPUs (AMD EPYC).", "r²SCAN relaxation (10 atoms, 256 k-points, 4 steps): 7 s on 16 vCPUs (AMD EPYC).", "r²SCAN single point with band energies (10 atoms, 256 k-points, bands at 130 k-points): 11 s on 16 vCPUs (AMD EPYC).", "Together these used 24 vCPU-minutes."]}}